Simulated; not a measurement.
{"step": "Ir(EtCp)(chd)* → Ir(cyclo[CH2CHCHCHCHCH])(EtCp)* + H*", "covered_by": "NH*, 14 in the cell, or 7.7 a nm²", "abbreviations": {"EtCp": "ethylcyclopentadienyl, C7H9", "chd": "1,3-cyclohexadiene, C6H8"}, "face": "Ir(211)", "about": "Part of a network of reactions for the thermal atomic layer deposition of Ir on itself. The slab was cut from the crystal at rev-vdW-DF2's lattice (a = 3.859 Å), and is 8.5 Å thick, with its lowest 50% of atoms held. It has (111) terraces three atoms wide, between (100) steps. In rev-vdW-DF2's tests of this slab with Cl, CO and an adatom, a finer k-mesh than the energies' moved an energy of adsorption by up to 0.008 eV (0.4%), a wider cell (where the site was the same) by 0.009 eV (0.5%), and more held layers by 0.02 eV (1.2%), where the percentages are of those energies' mean size.", "method": "Plane-wave PAW DFT in our DFT code. rev-vdW-DF2 made the structures and vibrations, from starts that learned potentials proposed, and r²SCAN+rVV10, optB88-vdW and RPBE are single points on those structures. optB88-vdW is close kin to rev-vdW-DF2, so their agreement shows little. RPBE has no dispersion, so it binds large fragments too weakly, to the slab and to each other. A star marks what is adsorbed. Energies are electronic, with no zero-point energy unless they say so. PET-MAD ran with D3 dispersion. The slab is Ir120, with its lowest 60 atoms held, in a cell of 1.82 nm² by 27.5 Å, with a dipole correction. Its k-mesh is 2×2 shifted for structures and 2×2 shifted for energies, which are extrapolated from a Gaussian smearing of 0.2 eV. Each energy had a search for lower electronic states. rev-vdW-DF2's also tested for a magnet, and the other methods have spin only where it found one. In a bond or a structure the slab's atoms are marked (s) and the layer's (l), and z is from the slab's highest atom under the layer alone. Atoms count as bonded within 1.22 times the sum of their covalent radii plus 0.1 Å, and hollows of different stacking aren't told apart. Wavenumbers are with the slab held still, so by the reduced mass the stretch of a bond to one of its atoms is too low, by up to about half where that atom is much the lighter. The layer is held still too, so the stretch of a heavy atom's bond to one of its light atoms can be several times too low. The layer's copies are spectators, and whatever the equation names is added to them. Every structure has that same count, which stay whole on the slab but are arranged anew, and its energy is taken against the layer alone, as its own search arranged it, which needn't be the lowest way. What is added can squeeze the spectators into the rest of a small cell, which can cost more than on a wide face at this coverage. Only a metal atom that is added, bare or in a complex, may bond to spectators, and not if one of its ligands is their like. Any other bond to one counts as another species, and so as another step. Whether such a layer would form, or last at a process's temperature, isn't tested here. Each reactant and product is at its lowest found, in a cell of its own with the whole layer. But Ir(EtCp)(chd)* was sought by landing the free molecule, so a lower form may lie behind a barrier. A path may pass through such a form, and the values still count from the given one.", "the_layer_alone_in_rev-vdW-DF2": {"copies_by_their_bonds": {"N to 2 Ir": 7, "N to 3 Ir": 7}}, "search": "The learned potential PET-MAD began 18 scans and 40 guesses with the bonds half made, tried tops in 128 further arrangements of the spectators, and refined the lowest. DFT tried 2 of its lowest paths, and a lower one may exist. Moves between sites, of the spectators too, are taken to be faster than the step.", "known_errors": ["Against 15 barriers of small molecules on Ru, Rh, Ir and NiAl, derived from measurements (three are those of functionals that match molecular beams, one of them RPBE), the mean absolute error was 0.41 eV (46% of the mean size) in rev-vdW-DF2, 0.50 (55%) in r²SCAN+rVV10, 0.35 (39%) in optB88-vdW and 0.16 (18%) in RPBE. On average rev-vdW-DF2 put the 7 from the gas 0.56 eV (77%) too low, the 5 splittings on the surface 0.29 eV (31%) too low and the 3 recombinations 0.28 eV (22%) too high. In rev-vdW-DF2, 29 differences between them of over 0.2 eV (0.87 on average) were 58% off, and 86% had the right sign. So rev-vdW-DF2 missed our pass mark (0.2 eV and 25%, with differences under 50% off and 85% right in sign). RPBE met it. Trends between faces are barely tested. No measured case had a halogen, a precursor or a large ligand, or was on Mo or a silicide.", "In all 26 whole reactions that were checked against tabulated enthalpies (of metal halides, carbonyls and RuO₄), all four methods put the way from the gaseous precursor to the film too far uphill, by a mean 1.6 to 1.9 eV a molecule (47% to 57% of the mean size). Their spread doesn't show this error, and how it's shared among the steps is unknown.", "That check is of clean faces. Among spectators only two values were checked, water's binding among O on Ru and CO's barrier to burning among O on Rh (with 0.44 of a layer, against the measured 0.5), and the mean absolute error was 0.18 eV (20% of the mean size) in rev-vdW-DF2, 0.33 (37%) in r²SCAN+rVV10, 0.18 (21%) in optB88-vdW and 0.27 (30%) in RPBE. These are too few for a pass.", "A lower arrangement may exist. A fragment that is no step's reactant has seldom had such a start.", "Of 161 random states and tops on covered faces, a search twice as long from another seed found one lower by over 0.1 eV for 29 (18%), by 1.12 eV at most, and only a higher one for 25. It found one for 1 of the 2 that had none.", "In 14 random cases with no spin in the narrower cells, VASP's r²SCAN+rVV10 gave the saddles' heights over their two ends within 0.008 eV of this program's on average (1.0% of their mean size), and 0.04 eV at worst."], "outcome": "The top is a saddle that was converged on DFT's forces, with a negative curvature along its mode. DFT relaxations from its two sides gave the structures before and after it. Those could stop at 0.05 eV/Å, so either may be a shelf and no true minimum.", "top_above_the_reactants_eV": {"covered": {"rev-vdW-DF2": 0.75, "r²SCAN+rVV10": 0.74, "optB88-vdW": 0.78, "RPBE": 0.81, "range": "0.07 eV, 9% of their mean size (0.04 eV without RPBE)"}, "clean": {"rev-vdW-DF2": 0.13, "r²SCAN+rVV10": 0.15, "optB88-vdW": 0.11, "RPBE": 0.12}}, "top_above_the_free_molecule_eV": {"covered": {"rev-vdW-DF2": -1.19, "r²SCAN+rVV10": -1.94, "optB88-vdW": -1.04, "RPBE": 2.84, "range": "4.78 eV, 273% of their mean size (0.90 eV without RPBE)", "signs": "differ, but only by RPBE's"}, "clean": {"rev-vdW-DF2": -4.84, "r²SCAN+rVV10": -5.53, "optB88-vdW": -4.73, "RPBE": -1.8}}, "rise_of_the_top_from_the_clean_face_eV": {"rev-vdW-DF2": 3.65, "r²SCAN+rVV10": 3.59, "optB88-vdW": 3.69, "RPBE": 4.64, "range": "1.05 eV, 27% of their mean size (0.10 eV without RPBE)", "signs": "agree"}, "entrance": "PET-MAD pressed the molecule through the layer onto the slab and lifted it off in several ways, and DFT relaxed only the highest point of the lowest one or two, with the height of its centre held and springs that keep its bonds from stretching far, which can raise it. A point whose layer then moved by over 0.8 Å is passed over, so the easiest way in may be lower. It lay 4.3 Å from the slab, and at -0.18 eV against the free molecule in rev-vdW-DF2. So no clear barrier over the gas was seen, but the potential may hide one further in. The layer moved by up to 0.6 Å in that relaxation, so a point further in may lie higher.", "rates": {"about": "By transition-state theory, at kT/h over the highest in free energy of the top and the two sides, with no tunnelling, diffusion or count of equivalent paths. Where two fragments meet, a constant is per site, and is to be multiplied by both coverages. The adsorbate's atoms vibrate harmonically on a rigid slab, with imaginary modes and those under 50 cm⁻¹ raised to that, which understates the entropy of what is loosely bound. They leave out the layer's own vibrations and the entropy of its arrangements. The products apart have no energy here, so no rise to them is counted.", "°C": [200, 300, 400], "forward": {"rev-vdW-DF2_zero_point_change_to_the_top_eV": -0.08, "rev-vdW-DF2_prefactor_over_the_top_at_300_°C_per_s": "2.4e+12", "log10_rate_constant_per_s": {"rev-vdW-DF2": [5.2, 6.5, 7.4], "r²SCAN+rVV10": [5.4, 6.6, 7.5], "optB88-vdW": [4.9, 6.2, 7.2], "RPBE": [4.7, 6.0, 7.0], "range": [0.7, 0.6, 0.5], "range_without_RPBE": [0.5, 0.4, 0.3]}}, "from_the_gas": {"about": "Of an ideal gas that is trapped at every collision, and then either leaves or takes this step, on 15 sites a nm². It assumes a free way to where the path begins, which may be a ready hole in the layer, so the real chance may be orders of magnitude lower.", "collisions_per_site_and_s_at_10_Pa": [4200.0, 3800.0, 3500.0], "log10_chance_per_collision_if_the_way_in_is_free": {"rev-vdW-DF2": [0.0, 0.0, 0.0], "r²SCAN+rVV10": [0.0, 0.0, 0.0], "optB88-vdW": [0.0, 0.0, -0.2], "RPBE": [-37.8, -32.6, -28.9], "range": [37.8, 32.6, 28.9], "range_without_RPBE": [0.0, 0.0, 0.2]}}}, "in_rev-vdW-DF2": {"apart": {"Ir(EtCp)(chd)*": "Ir to 5 Ir; C to 1 Ir (×6)"}, "along_the_path": {"before": {"eV_against_the_top_on_the_structures_mesh": -0.17, "parting_C27–H28_Å": 1.16, "bonded": "Ir to 5 Ir; C to 1 Ir (×6); H to 1 Ir"}, "top": {"eV_against_the_top_on_the_structures_mesh": 0.0, "parting_C27–H28_Å": 1.58, "bonded": "Ir to 5 Ir; C to 1 Ir (×6); H to 1 Ir"}, "after": {"eV_against_the_top_on_the_structures_mesh": -0.17, "parting_C27–H28_Å": 2.22, "bonded": "Ir to 5 Ir; C to 1 Ir (×6); H to 2 Ir"}}, "at_the_top": {"bonds_to_the_slab_Å": {"Ir1–Ir(s)": [2.64, 2.71, 2.74, 2.85, 2.87], "C9–Ir(s)": [2.21], "C10–Ir(s)": [2.19], "C14–Ir(s)": [2.1], "C16–Ir(s)": [2.14], "C27–Ir(s)": [2.24], "H28–Ir(s)": [1.63], "C30–Ir(s)": [2.19]}, "own_bonds_Å": {"C2–C6": 1.53, "C6–C9": 1.51, "C9–C10": 1.44, "Ir1–C12": 2.19, "C10–C12": 1.51, "C12–C14": 1.52, "C9–C16": 1.49, "C14–C16": 1.53, "Ir1–C18": 2.21, "Ir1–C20": 2.15, "C18–C20": 1.42, "Ir1–C22": 2.21, "C20–C22": 1.43, "C22–C24": 1.51, "C24–C27": 1.51, "C18–C30": 1.47, "C27–C30": 1.45}, "bader_charge_e": -0.15, "bader_charges_e": {"Ir1": 0.3, "C2": 0.02, "C6": 0.07, "C9": -0.08, "C10": -0.08, "C12": -0.08, "C14": -0.1, "C16": -0.09, "C18": -0.07, "C20": -0.09, "C22": -0.07, "C24": 0.07, "C27": -0.06, "C30": -0.08}, "work_function_eV": {"the_layer_alone": 3.64, "with_it": 3.52}, "wavenumbers_cm-1": "632i 72 87 104 116 130 134 164 179 204 216 245 258 273 306 332 353 363 390 409 445 470 475 502 551 582 587 593 655 661 753 757 810 838 849 857 878 896 907 910 917 943 950 961 975 983 984 1013 1023 1032 1048 1074 1093 1101 1116 1133 1153 1176 1185 1208 1226 1248 1271 1273 1308 1323 1350 1353 1364 1377 1409 1418 1420 1431 1450 1451 2067 2797 2854 2890 2931 2935 2957 2980 2996 2996 3003 3007 3028 3029 3047 3068 3099", "to_the_nearest_spectators_Å": ["H7–H(l) 1.89", "H31–H(l) 2.10", "H31–N(l) 2.18"], "structure_Å": "Ir1 0.00 0.00 0.80; C2 6.49 -1.62 3.01; H3 7.19 -1.16 3.73; H4 6.87 -1.48 1.99; H5 6.48 -2.70 3.22; C6 5.09 -1.00 3.17; H7 5.20 0.09 3.33; H8 4.63 -1.38 4.10; C9 4.08 -1.23 2.06; C10 2.99 -0.31 1.82; H11 2.97 0.68 2.29; C12 1.70 -1.08 1.66; H13 1.36 -1.31 2.69; C14 2.21 -2.40 1.10; H15 1.55 -3.27 1.26; C16 3.62 -2.58 1.65; H17 3.76 -3.40 2.37; C18 -0.24 1.86 1.97; H19 0.49 2.65 1.77; C20 0.15 0.78 2.80; H21 1.13 0.74 3.27; C22 -0.81 -0.29 2.84; H23 -0.50 -1.21 3.34; C24 -2.27 0.05 3.06; H25 -2.41 0.29 4.14; H26 -2.89 -0.83 2.85; C27 -2.69 1.26 2.26; H28 -3.48 0.48 1.13; H29 -3.61 1.74 2.61; C30 -1.67 2.17 1.79; H31 -1.90 3.23 1.82; Ir(s) -0.40 1.48 -1.62; Ir(s) 0.13 -1.15 -1.57; Ir(s) 1.99 0.65 -0.96; Ir(s) -2.49 1.15 0.03; Ir(s) -1.99 -1.65 -0.03; Ir(s) 4.34 -0.26 0.10; Ir(s) 2.55 -2.09 -0.95; Ir(s) 4.91 -2.89 -0.04; H(l) 4.85 1.42 2.04; H(l) -0.37 4.41 0.98; N(l) -2.83 5.11 1.23"}}, "notes": ["Ir(EtCp)(chd)* is bound differently on the clean face (Ir to 5 Ir; C to 1 Ir (×5)), so the two faces' values are of unlike states.", "On the clean face, the reactants are still whole on both sides of the saddle, so it only changes how they're bound.", "In RPBE the reactant lies above the free molecule at this structure, so barriers and rates from that state mean little there."], "doubts": ["Some of these results are doubtful; see the notes after them."], "notes_on_the_results": {"doubts": ["Ir(EtCp)(chd)* has a ring that lies on the surface, and holds its Ir by only one carbon, so it's well on the way to splitting.", "Ir(EtCp)(chd)* on the clean face has a ring that lies on the slab, and holds its Ir by only one carbon, so it's well on the way to splitting."]}, "run_times": ["a search for a fragment's layers with the learned potential PET-MAD (200 atoms): 4,865 s on 16 vCPUs (AMD EPYC).", "anneals by molecular dynamics, and relaxations with a learned potential, and not DFT (148 atoms): 34 s on one shared H100.", "relaxations with a learned potential, and not DFT (148 atoms): 1 s on one shared H100.", "rev-vdW-DF2 relaxation of a slab in our DFT code, 4 runs (148 atoms): 391 to 1,111 s each on 16 vCPUs (AMD EPYC, Intel Xeon).", "rev-vdW-DF2 single point on a slab in our DFT code, with a search for lower electronic states, 4 runs (148 to 179 atoms): 205 to 2,101 s each on 16 vCPUs (AMD EPYC, Intel Xeon).", "a search for a fragment's poses with the learned potential PET-MAD (151 atoms): 2,101 s on 16 vCPUs (AMD EPYC).", "a search for a step's saddles with the learned potential PET-MAD, 2 runs (151 to 179 atoms): 2,863 to 4,046 s each on 16 vCPUs (AMD EPYC, Intel Xeon).", "a search for a fragment's poses among spectators with the learned potential PET-MAD (179 atoms): 2,259 s on 16 vCPUs (AMD EPYC).", "rev-vdW-DF2 search for a saddle and its ends in our DFT code, with the learned potential PET-MAD choosing the steps (179 atoms): 2,042 s on 16 vCPUs (AMD EPYC).", "r²SCAN+rVV10 single point on a slab in our DFT code, with a search for lower electronic states, 2 runs (148 to 179 atoms): 312 to 1,001 s each on 16 vCPUs (AMD EPYC, Intel Xeon).", "optB88-vdW single point on a slab in our DFT code, with a search for lower electronic states, 2 runs (148 to 179 atoms): 103 to 224 s each on 16 vCPUs (AMD EPYC, Intel Xeon).", "RPBE single point on a slab in our DFT code, with a search for lower electronic states, 2 runs (148 to 179 atoms): 74 to 106 s each on 16 vCPUs (AMD EPYC).", "rev-vdW-DF2 force constants of an adsorbate by finite differences in our DFT code, 6 runs (179 atoms): 2,767 to 5,870 s each on 16 vCPUs (Intel Xeon)."]}